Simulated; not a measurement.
{"formula": "Fr3Mn2Cl8", "space_group": "C2/m", "property": "orbital make-up of the electronic states", "method": {"name": "r²SCAN+U+rVV10 (U = 1.7 eV on Mn), with Löwdin's projections of the states", "program": "our DFT code", "known_error": "In our tests on eleven compounds of Cr to Ni, VASP's U, which acts on other orbitals than our DFT code's, gave the d states 1 to 9 points more of the valence edge, in one made the lowest empty state another band's, and moved the d states' centre up by up to 0.4 eV and the anion's p down by up to 0.6 in the five where those were compared, while another choice of orbitals often changes a share by 10 to 60% of itself."}, "notes": ["Our DFT code projects the states on free atoms' orbitals, made orthogonal by Löwdin's method, and our own script averages over energy, so counts and shares are approximate.", "A shell's centre is the mean energy of the middle 80% of its filled states, over all its element's atoms, and its marks are the means around their 10% and 90% points. Its count includes its share of the bonds, so a formally empty shell has one too.", "Energies are from the Fermi level, and states are counted down to −12 eV, or −17 for Cl 3p. A shell may have gaps between its marks, so its centre is a mean and needn't be a level. Weight in a distant band can pull a mark far out, and the centre too.", "The U lowers the filled states of the shell that it acts on and raises the empty ones, so these figures depend on its size.", "Densities of states are of both spins, and are converged to about 5%, except beside narrow peaks and in dips. Those at the Fermi level are averaged over about 0.1 eV, so beside a steep edge they take in its tail.", "The empty d shell of Fr isn't projected on, though those of Ca, Sr and Ba are. So the other atoms' figures take in part of that weight, and can read up to about a fifth higher than they would beside one of those three.", "The rest of the states lies in shells that aren't named, such as most elements' outer s, or in no orbital, as between the atoms. Most metals' empty p shells aren't projected on, so their neighbours' counts and shares take in part of that weight.", "The values leave out spin–orbit coupling.", "The remaining notes are on the crystal's structure and ground state.", "Nearly all the compounds of Fr from which the hull is built are copies of like elements' compounds, so a missing competing phase is likelier than usual.", "r²SCAN+U+rVV10 can choose the wrong magnetic order, or give one to a crystal that really has none."], "caution": "The crystal's structure or ground state is in some doubt; see the notes after the results.", "structure": {"cell": {"a": 12.249, "b": 7.388, "c": 10.65, "beta": 115.9}, "sites": [["Fr", "2a", 0, 0, 0], ["Fr", "4i", 0.2065, 0, 0.6214], ["Mn", "4i", 0.406, 0, 0.2228], ["Cl", "4i", 0.2792, 0, 0.3291], ["Cl", "4i", 0.3319, 0, 0.9842], ["Cl", "8j", 0.0163, 0.2374, 0.3005]], "relaxed_in": "r²SCAN+U+rVV10 (U = 1.7 eV on Mn)", "starting_structure": "a guess, made by putting other elements into another crystal's structure, with its cell estimated from like compounds, by learned potentials and a fit to DFT's volumes"}, "values": {"filled_shells": {"Mn 3d": {"electrons_per_atom": 5.1, "centre_eV": -3.09, "lower_mark_eV": -4.0, "upper_mark_eV": -0.6}, "Cl 3p": {"electrons_per_atom": 5.6, "centre_eV": -2.01, "lower_mark_eV": -3.7, "upper_mark_eV": -1.0}}, "states_at_the_fermi_level_per_eV_per_atom": 0.46, "mean_states_per_eV_per_atom_in_ranges_from_the_fermi_level": {"−1.5 to 0 eV": 0.9, "−0.3 to 0 eV": 0.3, "0 to 0.3 eV": 0.25, "0 to 1.5 eV": 0.05}, "shares_at_the_fermi_level_percent": {"Cl 3p": 64, "Mn 3d": 34, "the rest": 2}, "states_at_the_fermi_level_per_eV_per_atom_of_its_element": {"Mn 3d": 1.01, "Cl 3p": 0.47}}, "ground_state": {"method": "r²SCAN+U+rVV10", "program": "our DFT code", "energy_above_hull_meV_per_atom": 82, "magnetic_order": "ferromagnetic", "kind_of_order_is_decided_in_this_method": false}, "notes_on_the_results": {"notes": ["Within 1.5 eV of the Fermi level the density of states, per eV and atom and averaged over about 0.1 eV, is highest (2.48) at −1.35 eV. It stays above half of that from −1.78 to −1.12 eV, which reaches beyond those 1.5 eV. Within 1.5 eV of the Fermi level it is lowest (0.000) at the upper end of that range.", "The remaining notes are on the crystal's structure and ground state.", "The crystal's relaxation began in space group R-3m with 13 atoms in the primitive cell, and didn't keep that symmetry.", "The magnetic order is undecided, since the lowest states are too close to rank with confidence.", "The electrons with a U may settle in several states, and this is the lowest that a search found in this cell.", "The crystal comes out as a metal with its U, which suits insulators: a U favours moments, and an order of charges or orbitals that would open a gap can be missed."]}, "run_times": {"this_property": ["Our DFT code, r²SCAN+U+rVV10 single point with density of states (13 atoms, 6×6×6 k-mesh, 11×11×11 k-mesh for the density of states, spin-polarised): 6.2 min on 16 vCPUs (Intel Xeon)."]}}